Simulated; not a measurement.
{"formula": "Cs2SbHCl6", "space_group": "Cm", "property": "refractive index and optical absorption", "method": {"name": "r²SCAN+rVV10 by independent particles, moved to HSE06's gap, without excitons, local fields, phonons or spin–orbit coupling", "program": "dft", "known_error": "In our tests on 54 crystals with direct gaps over 1.2 eV, it missed the refractive index measured below the gap by 3% on average, while Abbe numbers were about a quarter too high, and absorption near the edge was often only half the measured."}, "notes": ["Local fields, which are strong in a molecule or a molecular ion, would lower the index most along its bonds, and can halve the birefringence.", "The onsets share the error of HSE06's gap. In our tests on 31 oxides and halides of Zn, Cd, Ga, In, Ge, Sn or Sb, HSE06's gap was nearly always narrower than the measured one, by 0.55 eV on average.", "Coordinates of k are in the reciprocal axes of the conventional cell.", "The remaining notes are on the crystal's structure and ground state.", "The gap of a halide in r²SCAN+rVV10 is typically 25 to 35% too narrow, by our tests."], "caution": "Some of these results are doubtful; see the notes after them.", "structure": {"cell": {"a": 10.268, "b": 11.008, "c": 7.199, "beta": 133.99}, "sites": [["Cs", "4b", 0, 0.2443, 0], ["Sb", "2a", 0.4958, 0, 0.4963], ["H", "2a", 0.7966, 0, 0.2969], ["Cl", "2a", 0.266, 0, 0.0222], ["Cl", "2a", 0.2683, 0, 0.5165], ["Cl", "2a", 0.7891, 0, 0.4982], ["Cl", "2a", 0.7857, 0, 0.0647], ["Cl", "4b", 0.497, 0.238, 0.497]], "relaxed_in": "r²SCAN+rVV10", "starting_structure": "a calculated one from the Alexandria database"}, "values": {"refractive_index_at_long_wavelengths": 1.85, "electronic_permittivity": 3.43, "refractive_index_at_589_nm": 1.9, "refractive_index_at_589_nm_by_polarisation": {"nearly perpendicular to the bc plane": 1.83, "along b": 1.91, "at 4° from c": 1.97}, "birefringence_at_long_wavelengths": 0.119, "birefringence_at_589_nm": 0.135, "abbe_number": 22, "onset_of_direct_absorption_at_1_per_μm_eV": 4.23, "onset_above_band_gap_eV": 0.32, "onset_of_direct_absorption_at_10_per_μm_eV": 4.33, "direct_absorption_at_589_nm_per_μm": 0, "efficiency_of_an_ideal_solar_cell_0.5_μm_thick_by_direct_absorption_percent": 0.0}, "ground_state": {"method": "r²SCAN+rVV10", "program": "dft", "energy_above_hull_meV_per_atom": 12, "magnetic_order": "none"}, "notes_on_the_results": {"notes": ["Every transition is moved up by 0.59 eV, which makes the least direct gap 4.23 eV, as in HSE06. The band gap in HSE06 is 3.91 eV, and without phonons nothing is absorbed between the two.", "The transition across r²SCAN+rVV10's least direct gap, at the zone-boundary point k = (0.5, 0.5, −0.5), is allowed: its Kane energy 2|p|²/m is 1.69 eV, as a mean over polarisations.", "The polarisations' onsets lie close together: their spread, from where one reaches 1 per μm to where all do, is 0.07 eV.", "Up to 11 eV, the mean ε₂, smoothed by 0.1 eV, has 5 peaks, of which the lowest in energy and the most prominent are 2.6 at 4.6 eV, 3.7 at 5.4 eV, 3.1 at 6.4 eV and 3.7 at 9.3 eV.", "Spin–orbit coupling, which is left out, narrows the least direct gap by 0.08 eV, and may move the onsets by as much.", "The remaining notes are on the crystal's structure and ground state.", "The crystal's relaxation moved far from the starting structure."]}, "run_times": {"this_property": ["HSE06 single point with band energies (10 atoms, 16 k-points, bands at 4 k-points): 16 s on 16 vCPUs (Intel Xeon).", "r²SCAN+rVV10 single point with independent-particle optics (10 atoms, 60 k-points, 90 bands, k·p interpolation between the k-points): 56 s on 4 vCPUs (Intel Xeon).", "r²SCAN+rVV10 single point with independent-particle optics (10 atoms, 60 k-points, 1 k-point for the optics, 26 empty bands): 53 s on 4 vCPUs (Intel Xeon).", "Together these used 12 vCPU-minutes."]}}